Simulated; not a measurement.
{"formula": "Sr2LaSe3", "space_group": "C2/m", "property": "Bader charges", "method": {"name": "r²SCAN+rVV10, with Bader's analysis of the density", "program": "our DFT code", "known_error": "In our tests on over 100 crystals, our DFT code's and VASP's mean charges of an element differed by 0.01 e in the median, and by about 0.3 e at most, in perchlorates, where our DFT code's match a calculation with all the electrons."}, "notes": ["A Bader charge is not an oxidation state: in a salt it's usually smaller, and in an alloy it also counts how the atoms share the space.", "Our own script averages the atoms' charges, and gives any maximum of the density on a bond between two like atoms of a non-metal or metalloid to those atoms.", "Electrons between the atoms, as in an electride, count as an atom's unless the density has a maximum there."], "structure": {"cell": {"a": 7.541, "b": 13.072, "c": 7.572, "beta": 109.4}, "sites": [["Sr", "2a", 0, 0, 0], ["Sr", "2d", 0, 0.5, 0.5], ["Sr", "4g", 0, 0.3342, 0], ["La", "4h", 0, 0.1668, 0.5], ["Se", "4i", 0.2456, 0, 0.7458], ["Se", "8j", 0.2497, 0.168, 0.2532]], "relaxed_in": "r²SCAN+rVV10", "starting_structure": "a calculated one from the Alexandria database"}, "values": {"mean_charges_e": {"Sr": 1.44, "La": 1.67, "Se": -1.52}, "mean_basin_volumes_Å3": {"Sr": 19.4, "La": 23.6, "Se": 37.9}}, "ground_state": {"method": "r²SCAN+rVV10", "program": "our DFT code", "energy_above_hull_meV_per_atom": 46, "magnetic_order": "none"}, "run_times": {"this_property": ["Our DFT code, r²SCAN+rVV10 single point with Bader charges (12 atoms, 294 k-points): 21 s on 16 vCPUs (AMD EPYC)."]}}